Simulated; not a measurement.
{"formula": "RbGeCl3", "space_group": "P2_1/m", "property": "Seebeck coefficient against doping and temperature", "of": {"carriers": "electrons"}, "method": {"name": "Boltzmann equation at a constant relaxation time, on HSE06's bands with spin–orbit coupling, as our own script fitted them to its levels and r²SCAN's", "program": "The DFT code and BoltzTraP2 26.3.1", "known_error": "In our only tests with gaps over 1 eV in r²SCAN, on three oxides and TiCoSb, whose gaps reach 2.2 eV, it fell short of all 14 measured coefficients, typically by a third."}, "notes": ["BoltzTraP2 interpolated the bands from 261 k-points that symmetry leaves distinct, and misses further points near the edges by about 1 meV.", "Each mass is that of one parabolic band with as many electrons and the same conductivity or Seebeck coefficient.", "The values without an axis are for grains of all orientations side by side. In so low a symmetry the axes are the conductivity's principal ones, which are found anew at each doping and temperature.", "While one sign of carrier conducts, the coefficient depends on how the relaxation time changes with energy, and not on its length. The second set of values has scattering in proportion to the density of states, which in doped crystals missed measurements by more, nearly always falling short, and sometimes had the wrong sign.", "Doping only moves the Fermi level in the static crystal's bands, which is crude at 10²¹ per cm³. Phonon drag and polarons are left out, and whether the crystal can be so doped or so heated isn't calculated.", "The remaining notes are on the crystal's structure and ground state.", "The gap of a halide in r²SCAN+rVV10 is typically 25 to 35% too narrow, by our tests."], "structure": {"cell": {"a": 5.759, "b": 6.874, "c": 7.743, "beta": 105.28}, "sites": [["Rb", "2e", 0.177, 0.25, 0.2901], ["Ge", "2e", 0.4235, 0.25, 0.8811], ["Cl", "2e", 0.8239, 0.25, 0.8679], ["Cl", "4f", 0.3078, 0.0022, 0.6745]], "relaxed_in": "r²SCAN+rVV10", "starting_structure": "a measured one from the Crystallography Open Database"}, "values": {"net_doping_per_cm3": [1e+18, 1e+19, 1e+20, 1e+21], "seebeck_coefficient_microvolt_per_K": {"300 K": [-605, -408, -220, -99], "600 K": [-732, -534, -341, -175], "900 K": [-798, -600, -403, -217]}, "seebeck_coefficient_with_scattering_by_density_of_states_microvolt_per_K": {"300 K": [-536, -340, -158, -38], "600 K": [-650, -452, -260, -116], "900 K": [-738, -540, -346, -186]}, "seebeck_coefficient_by_axis_microvolt_per_K": {"best conducting": {"300 K": [-604, -407, -220, -109], "600 K": [-743, -545, -352, -190], "900 K": [-812, -614, -417, -230]}, "second": {"300 K": [-606, -409, -225, -106], "600 K": [-741, -543, -350, -181], "900 K": [-804, -606, -409, -221]}, "third": {"300 K": [-605, -407, -217, -55], "600 K": [-685, -486, -289, -93], "900 K": [-717, -519, -320, -121]}}, "conductivity_over_relaxation_time_1e18_per_ohm_m_s": {"300 K": [0.017, 0.17, 1.6, 13], "600 K": [0.014, 0.14, 1.4, 13], "900 K": [0.014, 0.14, 1.4, 13]}, "conductivity_over_relaxation_time_by_axis_1e18_per_ohm_m_s": {"best conducting": {"300 K": [0.027, 0.27, 2.6, 22], "600 K": [0.024, 0.24, 2.4, 24], "900 K": [0.024, 0.24, 2.4, 25]}, "second": {"300 K": [0.013, 0.13, 1.2, 11], "600 K": [0.012, 0.12, 1.1, 11], "900 K": [0.011, 0.11, 1.1, 11]}, "third": {"300 K": [0.01, 0.1, 1.0, 7.1], "600 K": [0.0076, 0.076, 0.74, 5.3], "900 K": [0.0053, 0.053, 0.52, 3.9]}}, "fermi_level_above_the_conduction_band_bottom_eV": {"300 K": [-0.12, -0.06, 0.01, 0.12], "600 K": [-0.3, -0.18, -0.06, 0.1], "900 K": [-0.51, -0.33, -0.15, 0.06]}, "conductivity_mass_in_electron_masses": {"300 K": [1.7, 1.7, 1.8, 2.1], "600 K": [2.0, 2.0, 2.0, 2.1], "900 K": [2.1, 2.1, 2.1, 2.1]}, "seebeck_mass_in_electron_masses": {"300 K": [2.4, 2.4, 2.5, 3.5], "600 K": [3.2, 3.2, 3.3, 3.9], "900 K": [3.5, 3.5, 3.5, 3.7]}, "highest_power_factor_over_relaxation_time_1e10_W_per_m_K2_s": {"300 K": 13, "600 K": 41, "900 K": 63}, "doping_at_that_power_factor_per_cm3": {"300 K": 1e+21, "600 K": 1e+21, "900 K": 1e+21}, "seebeck_coefficient_at_that_power_factor_microvolt_per_K": {"300 K": -99, "600 K": -175, "900 K": -217}, "with_a_coefficient_of_at_least_100_microvolt_per_K": {"highest_power_factor_over_relaxation_time_1e10_W_per_m_K2_s": {"300 K": 13}, "doping_at_that_power_factor_per_cm3": {"300 K": 9e+20}, "seebeck_coefficient_at_that_power_factor_microvolt_per_K": {"300 K": -101}}, "gap_of_these_bands_eV": 4.61}, "ground_state": {"method": "r²SCAN+rVV10", "program": "dft", "energy_above_hull_meV_per_atom": 0, "magnetic_order": "none"}, "notes_on_the_results": {"notes": ["The bands are r²SCAN's, corrected by a fit to HSE06's own levels at 54 k-points. Near the edges the fit misses a point that is left out of it by about 3 meV, on average.", "The bands have a gap of 4.61 eV, against a gap of 4.02 eV in r²SCAN with spin–orbit coupling.", "Within 0.3 eV of their bottom, the conduction bands have minima at a point near k = (0.5, 0.2, −0.5) (2 valleys), at the zone-boundary point k = (0.5, 0, −0.5) (one valley, 0.12 eV higher) and at the zone-boundary point k = (0.5, 0, −0.5) (one valley, 0.22 eV higher). Here k is in the reciprocal axes of the conventional cell. Valleys with a barrier of under 15 meV between them count as one.", "The highest power factor is sought among the dopings of 10¹⁷ to 10²¹ per cm³ that give the coefficient the carriers' own sign, and leave the Fermi level within 0.5 eV of the gap. At 300, 600 and 900 K it is still rising at one of those limits. At 300 K its coefficient is under 100 μV/K in size, so the carriers' own conduction of heat would leave a poor thermoelectric."]}, "run_times": {"this_property": ["r²SCAN single point, 2 runs (10 atoms): 10 s (36 k-points) and 23 s (150 k-points) on 4 vCPUs (AMD EPYC).", "r²SCAN single point with band energies (10 atoms, 36 k-points, bands at 100 k-points): 9 s on 16 vCPUs (AMD EPYC).", "r²SCAN single point with band energies, 2 runs (10 atoms, 36 k-points): 18 s (bands at 45 k-points) and 19 s (bands at 48 k-points) on 4 vCPUs (AMD EPYC).", "r²SCAN+SOC single point with band energies, 6 runs (10 atoms, 36 k-points): from 7 s (bands at 6 k-points) to 37 s (bands at 124 k-points) on 16 vCPUs (AMD EPYC), summing to 1.9 min.", "Gaussian-process model of a hybrid's correction to the bands, 3 runs: 1 to 2 s each on 4 vCPUs (AMD EPYC), summing to 4 s.", "HSE06+SOC single point with band energies, 2 runs (10 atoms, 12 k-points, light settings): 56 s (bands at 20 k-points) and 1.8 min (bands at 28 k-points) on 16 vCPUs (AMD EPYC).", "BoltzTraP2, band interpolation and Boltzmann transport (10 atoms, 7 bands, 261 irreducible k-points): 6 s on 4 vCPUs (AMD EPYC).", "BoltzTraP2, band interpolation and search for valleys (10 atoms, 7 bands, 261 irreducible k-points): 4 s on 4 vCPUs (AMD EPYC).", "Together these used 81 vCPU-minutes."]}}